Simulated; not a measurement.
{"formula": "Y2CoRhAl", "space_group": "Imm2", "property": "altermagnetism and spin splitting", "method": {"name": "r²SCAN", "program": "dft", "known_error": "Its classing of a given order agreed with a second analysis for all 137 antiferromagnets in our tests, so it is as sure as the calculated order and structure."}, "notes": ["The remaining notes are on the crystal's structure and ground state.", "r²SCAN puts the magnetic metals Cr, Fe and Co too low in energy beside many of their compounds, so one that has been made can seem unstable, most of all where that element is among its competing phases."], "caution": "The crystal's structure or ground state is in some doubt; see the notes after the results.", "structure": {"cell": {"a": 4.015, "b": 8.463, "c": 5.718}, "sites": [["Y", "4d", 0, 0.3009, 0], ["Co", "2a", 0, 0, 0.2525], ["Rh", "2a", 0, 0, 0.7368], ["Al", "2b", 0, 0.5, 0.5101]], "relaxed_in": "r²SCAN", "starting_structure": "a calculated one from the Open Quantum Materials Database"}, "values": {"is_altermagnet": false, "largest_spin_moment_within_a_sphere_μB": 1.04}, "ground_state": {"method": "r²SCAN", "program": "dft", "energy_above_hull_meV_per_atom": 38, "magnetic_order": "antiferromagnetic"}, "notes_on_the_results": {"notes": ["In the calculated order, spins are opposed in all of the Co–Co pairs at 4.02 Å and in half at 5.49 Å. The real crystal's pattern can be another.", "It isn't an altermagnet, since a translation takes one spin's atoms to the other's, which makes the two spins' bands the same at every k-point. None of the orders that were searched is one.", "The remaining notes are on the crystal's structure and ground state.", "Only some starts reach its moments, and DFT often gives such a metal moments that the real one lacks, so this one's may not be real."]}}